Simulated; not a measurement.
{"formula": "SrIrGa4", "space_group": "Cmcm", "property": "orbital make-up of the electronic states", "method": {"name": "r²SCAN, with Löwdin's projections of the states", "program": "our DFT code", "known_error": "In our tests on 61 crystals, our DFT code and VASP agreed within 0.05 eV on a centre and 1 point on a share nine times in ten, but another choice of orbitals often changes a share by 10 to 60% of itself, and typically moves a centre by 0.1 eV, or by 0.3 for an early metal's d and 0.7 for a metal's p."}, "notes": ["Our DFT code projects the states on free atoms' orbitals, made orthogonal by Löwdin's method, and our own script averages over energy, so counts and shares are approximate.", "A shell's centre is the mean energy of the middle 80% of its filled states, over all its element's atoms, and its marks are the means around their 10% and 90% points. Its count includes its share of the bonds, so a formally empty shell has one too.", "Energies are from the Fermi level, and states are counted down to −12 eV, or −17 for Ga 4s and Ga 4p. A shell may have gaps between its marks, so its centre is a mean and needn't be a level. Weight in a distant band can pull a mark far out, and the centre too.", "Densities of states are of both spins, and are converged to about 5%, except beside narrow peaks and in dips. Those at the Fermi level are averaged over about 0.1 eV, so beside a steep edge they take in its tail.", "The rest of the states lies in shells that aren't named, such as most elements' outer s, or in no orbital, as between the atoms. Most metals' empty p shells aren't projected on, so their neighbours' counts and shares take in part of that weight.", "The empty d shell of Sr is projected on for the shares, and not for the counts.", "The d shell of Sr is wide enough to take in part of the neighbours' states, so its weight at the Fermi level can be too high.", "These states are calculated without spin–orbit coupling, which would split Ir 5d."], "structure": {"cell": {"a": 4.269, "b": 16.241, "c": 6.748}, "sites": [["Sr", "4c", 0, 0.3796, 0.25], ["Ir", "4c", 0, 0.7207, 0.25], ["Ga", "4a", 0, 0, 0], ["Ga", "4c", 0, 0.5695, 0.25], ["Ga", "8f", 0, 0.1874, 0.0523]], "relaxed_in": "r²SCAN", "starting_structure": "a calculated one from the Alexandria database"}, "values": {"filled_shells": {"Ir 5d": {"electrons_per_atom": 8.2, "centre_eV": -2.8, "lower_mark_eV": -5.0, "upper_mark_eV": -1.1}, "Ga 4s": {"electrons_per_atom": 1.2, "centre_eV": -6.04, "lower_mark_eV": -9.0, "upper_mark_eV": -2.1}, "Ga 4p": {"electrons_per_atom": 2.1, "centre_eV": -3.04, "lower_mark_eV": -7.5, "upper_mark_eV": -0.4}}, "states_at_the_fermi_level_per_eV_per_atom": 0.38, "mean_states_per_eV_per_atom_in_ranges_from_the_fermi_level": {"−1.5 to 0 eV": 0.52, "−0.3 to 0 eV": 0.48, "0 to 0.3 eV": 0.34, "0 to 1.5 eV": 0.31}, "shares_at_the_fermi_level_percent": {"Ga 4p": 54, "Ir 5d": 17, "Sr 4d": 16, "Ga 4s": 8, "the rest": 4}, "states_at_the_fermi_level_per_eV_per_atom_of_its_element": {"Sr 4d": 0.38, "Ir 5d": 0.4, "Ga 4s": 0.043, "Ga 4p": 0.31}}, "ground_state": {"method": "r²SCAN", "program": "our DFT code", "energy_above_hull_meV_per_atom": 83, "magnetic_order": "none"}, "notes_on_the_results": {"notes": ["Within 1.5 eV of the Fermi level the density of states, per eV and atom and averaged over about 0.1 eV, is highest (0.57) at −1.45 eV. Within 1.5 eV of the Fermi level it is lowest (0.28) at +1.05 eV.", "The remaining notes are on the crystal's structure and ground state.", "Another structure of this formula, one built by analogy with a form of SrIrIn₄, in space group Pmma, lies 45 meV per atom below the crystal."]}, "run_times": {"this_property": ["Our DFT code, r²SCAN single point with density of states, 2 runs (12 atoms, 486 k-points, 2,560-point k-mesh for the density of states): 73 s to 1.7 min each on 16 vCPUs (Intel Xeon).", "Of these, the runs added for the analysis of the shells (methods run: r²SCAN) used 27 vCPU-minutes.", "Of these, the runs added for the analysis of the Fermi level (methods run: r²SCAN) used 19 vCPU-minutes.", "A calculation may also rest on runs that weren't added for it."]}}